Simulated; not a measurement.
{"formula": "Li2Ag(CO3)2", "space_group": "P-1", "property": "Bader charges", "method": {"name": "r²SCAN, with Bader's analysis of the density", "program": "our DFT code", "known_error": "In our tests on over 100 crystals, our DFT code's and VASP's mean charges of an element differed by 0.01 e in the median, and by about 0.3 e at most, in perchlorates, where our DFT code's match a calculation with all the electrons."}, "notes": ["Sites are numbered by element in the order of the structure's list, and are given only where an element's atoms differ by 0.05 e or more.", "A Bader charge is not an oxidation state: in a salt it's usually smaller, and in an alloy it also counts how the atoms share the space.", "Our own script averages the atoms' charges, and gives any maximum of the density on a bond between two like atoms of a non-metal or metalloid to those atoms.", "The remaining notes are on the crystal's structure and ground state.", "r²SCAN can choose the wrong magnetic order, or give one to a crystal that really has none."], "caution": "The crystal's structure or ground state is in some doubt; see the notes after the results.", "structure": {"cell": {"a": 4.785, "b": 4.951, "c": 5.837, "alpha": 77.01, "beta": 83.84, "gamma": 61.64}, "sites": [["Li", "2i", 0.2914, 0.463, 0.6486], ["Ag", "1a", 0, 0, 0], ["C", "2i", 0.3624, 0.2162, 0.2527], ["O", "2i", 0.0877, 0.2334, 0.233], ["O", "2i", 0.373, 0.4459, 0.3078], ["O", "2i", 0.3856, 0.0335, 0.7788]], "relaxed_in": "r²SCAN", "starting_structure": "a calculated one from the Alexandria database"}, "values": {"mean_charges_e": {"Li": 0.9, "Ag": 1.1, "C": 2.38, "O": -1.28}, "charges_of_unlike_sites_e": {"O1": -1.23, "O2": -1.35, "O3": -1.25}, "mean_basin_volumes_Å3": {"Li": 3.1, "Ag": 16.4, "C": 3.1, "O": 15.0}}, "ground_state": {"method": "r²SCAN", "program": "our DFT code", "energy_above_hull_meV_per_atom": 9, "magnetic_order": "antiferromagnetic", "kind_of_order_is_decided_in_this_method": false}, "notes_on_the_results": {"notes": ["The remaining notes are on the crystal's structure and ground state.", "The magnetic order is undecided, since the lowest states are too close to rank with confidence.", "The gap depends on the order: in r²SCAN and on the same k-points, another state, with a net moment of 1.0 μB per formula unit, has a gap that is 0.09 eV narrower.", "Without a U, the gap in r²SCAN of a compound with moments on an open d shell can be several times too narrow."]}, "run_times": {"this_property": ["Our DFT code, r²SCAN single point with Bader charges (22 atoms, 192 k-points, spin-polarised): 69 s on 16 vCPUs (Intel Xeon)."]}}